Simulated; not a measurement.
{"formula": "Ba2CaCu2HgO6", "space_group": "P4/mmm", "property": "infrared spectrum", "method": {"name": "r²SCAN, from the harmonic vibrations at Γ and the Born charges, with those charges from Berry phases, and with the electronic permittivity in HSE06", "program": "dft", "known_error": "In our tests of r²SCAN on 200 measured infrared and Raman lines of 41 crystals, half of the frequencies were within 1.6% and nine in ten within 7%, soft ones worst, but no intensity was compared with a measurement; none of those tests was on a magnet."}, "notes": ["By symmetry, the optical modes are 4A1g + B1g + 5Eg, seen in Raman spectra alone; 5A2u + 6Eu, seen in infrared spectra alone; and B2u, seen in neither.", "Only a few kinds of bond are examined in naming a mode's motion, so it may also stretch others.", "The lines are at their harmonic, transverse frequencies. Stability away from Γ wasn't calculated. Intensities are areas, averaged over directions and for a mole of the formula as it's written. A relative one has the largest as 100, and is null where symmetry forbids the line. Brackets give the direction of the field that is absorbed. Only the main shares of the kinetic energy are given.", "The values leave out spin–orbit coupling.", "The remaining notes are on the crystal's structure and ground state.", "r²SCAN can choose the wrong magnetic order, or give one to a crystal that really has none."], "caution": "The crystal's structure or ground state is in some doubt; see the notes after the results.", "structure": {"cell": {"a": 3.863, "c": 12.823}, "sites": [["Ba", "2g", 0, 0, 0.2706], ["Ca", "1a", 0, 0, 0], ["Cu", "2h", 0.5, 0.5, 0.1169], ["Hg", "1d", 0.5, 0.5, 0.5], ["O", "2h", 0.5, 0.5, 0.346], ["O", "4i", 0, 0.5, 0.1214]], "relaxed_in": "r²SCAN", "starting_structure": "a calculated one from the Materials Project"}, "values": {"infrared_active_lines": 11, "strongest_line_cm-1": null}, "ground_state": {"method": "r²SCAN", "program": "dft", "energy_above_hull_meV_per_atom": 0, "magnetic_order": "antiferromagnetic"}, "notes_on_the_results": {"notes": ["In our tests HSE06's electronic permittivity was 5% below the measured one in MnO, and 7 to 25% below PBEsol+U's in four oxides. In r²SCAN the gap is only 0.29 eV, under the 0.3 eV that we ask of an infrared spectrum. So the spectrum's numbers are only as calculated, and none but the number of lines counts as a value.", "The Born charges, as means over directions and each element's atoms, are 2.74 for Ba, 2.53 for Ca, 1.90 for Cu, 0.99 for Hg and −2.13 for O. A line's dipole needn't follow from the mean Born charges, since their principal values run from 0.48 to 2.61 for Cu, from 0.04 to 2.90 for Hg and from −3.18 to −1.46 for O.", "The remaining notes are on the crystal's structure and ground state.", "Without a U, the gap in r²SCAN of a compound with moments on an open d shell can be several times too narrow."]}, "run_times": {"this_property": ["r²SCAN finite-difference Γ-point phonons with their ground state (24 atoms, 64 k-points, spin-polarised): 5.9 min on 16 vCPUs (Intel Xeon).", "r²SCAN single point with Berry-phase polarisation, 17 runs (24 atoms, 147 k-points, spin-polarised): 17 to 88 s each on 16 vCPUs, summing to 13 min.", "HSE06 single point (24 atoms, 32 k-points, spin-polarised): 33 s on 16 vCPUs (AMD EPYC).", "HSE06 DFPT permittivity and Born charges with their ground state (24 atoms, 32 k-points, further k-points of its own for the field's response, spin-polarised): 9.8 min on 32 vCPUs (AMD EPYC).", "Together these used 10 vCPU-hours."]}}